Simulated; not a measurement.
{"series": "Guests in place of Si at the Σ19 (331)[1-10] symmetric tilt boundary of Si (diamond)", "what_changes": "the guest or its charge", "about": "These values are gathered from the members' own records, and the series may have further members that aren't given here. A pair of members is compared in the methods that have both. The methods disagree on it if two put it in opposite orders, each by more than any stated margin, and it's otherwise too close to tell if one is within that margin. Signs are counted likewise. A percentage is null where the mean size is within the margin. Agreement between methods doesn't show that they're right.", "quantities": [{"quantity": "segregation energy, in eV: the guest's lowest form at the boundary less its lowest in the bulk, so negative where it's bound", "methods_and_checks": ["r²SCAN relaxations, from a learned potential's search, with the other methods as single points on those structures, scaled to their own lattices. They're at 0 K, with one guest in a small periodic cell. DD-PBE0 is the dielectric-dependent hybrid, with 8.5% of exact exchange, from r²SCAN's ε∞ of the crystal. A guest is kept to its named sort of site, in the bulk too, though it may prefer another. In our tests on 11 cases in semiconductors, twice the area moved the lowest segregation energy by 0.02 eV on average (5% of the mean size, and at most 0.15 eV). Harder searches on other potentials found a form over 0.05 eV lower, in the bulk or at the boundary, in none of 20 random cases. Too few measurements could be compared to pass or fail our segregation energies in semiconductors. The mean error of r²SCAN was 0.62 eV for 3 enthalpies in polycrystalline Si (52% of their size, with all of ours too weakly bound). The median of three of our higher-energy boundaries stood for a polycrystal."], "members": [{"member": "Cu in place of Si, at charge 0", "note": "In HSE06, at the boundary, the program questioned a state or an energy (lower_energy_magnetic_state). In DD-PBE0, at the boundary, the program questioned a state or an energy (uneven_filling).", "r²SCAN": -0.43, "HSE06": -0.51, "DD-PBE0": -0.47, "PBEsol": -0.46}, {"member": "As in place of Si, at charge 0", "note": "In r²SCAN, in the perfect crystal, an electron or hole lies mostly in the host's states and not at the guest, so the energy depends on the cell's size and k-points. In r²SCAN, HSE06, DD-PBE0 and PBEsol, in a grain's middle and at the boundary, an electron or hole lies mostly in the host's states and not at the guest, so the energy depends on the cell's size and k-points. In DD-PBE0, in a grain's middle and at the boundary, the program questioned a state or an energy (uneven_filling).", "r²SCAN": -0.22, "HSE06": -0.24, "DD-PBE0": -0.22, "PBEsol": -0.2}, {"member": "As in place of Si, at charge +1", "r²SCAN": -0.15, "HSE06": -0.15, "DD-PBE0": -0.14, "PBEsol": -0.14}, {"member": "Au in place of Si, at charge 0", "note": "In DD-PBE0, at the boundary, the program questioned a state or an energy (uneven_filling).", "r²SCAN": -0.64, "HSE06": -0.68, "DD-PBE0": -0.69, "PBEsol": -0.67}], "agreement": {"margin": 0.05, "all methods": {"on_each_member's_sign": {"agree": 4, "disagree": 0}, "on_each_pair's_order": {"agree": 6, "disagree": 0}}, "HSE06 against r²SCAN": {"on_each_member's_sign": {"agree": 4, "disagree": 0}, "on_each_pair's_order": {"agree": 6, "disagree": 0}, "mean_difference": -0.035, "mean_absolute_difference_as_percent_of_the_mean_size": 9.7, "mean_absolute_difference_in_changes_between_members_as_percent_of_their_mean_size": 15.5}, "DD-PBE0 against r²SCAN": {"on_each_member's_sign": {"agree": 4, "disagree": 0}, "on_each_pair's_order": {"agree": 6, "disagree": 0}, "mean_difference": -0.02, "mean_absolute_difference_as_percent_of_the_mean_size": 6.9, "mean_absolute_difference_in_changes_between_members_as_percent_of_their_mean_size": 13.1}, "PBEsol against r²SCAN": {"on_each_member's_sign": {"agree": 4, "disagree": 0}, "on_each_pair's_order": {"agree": 6, "disagree": 0}, "mean_difference": -0.0075, "mean_absolute_difference_as_percent_of_the_mean_size": 6.3, "mean_absolute_difference_in_changes_between_members_as_percent_of_their_mean_size": 11.3}}}]}